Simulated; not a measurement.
{"formula": "Sr17Ta10S42", "space_group": "P1", "property": "electric field gradients and quadrupole couplings", "method": {"name": "r²SCAN+rVV10", "program": "dft", "known_error": "In our tests on 74 crystals, 83 quadrupole couplings of various elements lay typically 10% from the measured ones, and within 25% four times in five, though small ones can be far off."}, "notes": ["The gradients are for atoms at rest. Vzz is the tensor's principal value of largest size. A coupling is the size of eQVzz/h, for the isotope's tabulated quadrupole moment Q (Stone, IAEA, INDC(NDS)-0833, 2021). A site's number counts its element's sites in the structure's order.", "Spin–orbit coupling is left out, which can move the gradients at and beside Ta. In our tests it moved some heavy elements' by next to nothing, and Bi's in Bi₂Se₃ by over half.", "The remaining notes are on the crystal's structure and ground state.", "The gap in r²SCAN+rVV10 is typically 20 to 30% too narrow, by our tests."], "caution": "Some of these results are doubtful; see the notes after them.", "structure": {"cell": {"a": 12.15, "b": 12.211, "c": 12.19, "alpha": 96.24, "beta": 96.29, "gamma": 96.3}, "sites": [["Sr", "1a", 0, 0, 0], ["Sr", "1a", -0.0004, 0.1472, 0.3912], ["Sr", "1a", 0.0325, 0.6678, 0.8065], ["Sr", "1a", 0.2208, 0.6324, 0.1474], ["Sr", "1a", 0.2343, 0.7803, 0.5255], ["Sr", "1a", 0.3191, 0.4637, 0.7044], ["Sr", "1a", 0.3218, 0.3352, 0.3377], ["Sr", "1a", 0.3697, 0.0156, 0.1539], ["Sr", "1a", 0.5313, 0.4501, 0.0568], ["Sr", "1a", 0.5344, 0.0983, 0.8388], ["Sr", "1a", 0.5585, 0.966, 0.4731], ["Sr", "1a", 0.6568, 0.8088, 0.0425], ["Sr", "1a", 0.6701, 0.6832, 0.6856], ["Sr", "1a", 0.6832, 0.3239, 0.4737], ["Sr", "1a", 0.8537, 0.7736, 0.372], ["Sr", "1a", 0.8911, 0.4304, 0.1799], ["Sr", "1a", 0.903, 0.3027, 0.821], ["Ta", "1a", 0.1176, 0.8948, 0.2675], ["Ta", "1a", 0.1743, 0.2752, 0.9843], ["Ta", "1a", 0.2958, 0.0833, 0.4698], ["Ta", "1a", 0.3357, 0.773, 0.8271], ["Ta", "1a", 0.4965, 0.6135, 0.3268], ["Ta", "1a", 0.6178, 0.3962, 0.7715], ["Ta", "1a", 0.674, 0.1134, 0.1471], ["Ta", "1a", 0.8082, 0.5849, 0.959], ["Ta", "1a", 0.8375, 0.9521, 0.6503], ["Ta", "1a", 0.9941, 0.4512, 0.4861], ["S", "1a", 0.004, 0.2484, 0.0479], ["S", "1a", 0.071, 0.7131, 0.3112], ["S", "1a", 0.0779, 0.3857, 0.3385], ["S", "1a", 0.1146, 0.9682, 0.4746], ["S", "1a", 0.1212, 0.5705, 0.6052], ["S", "1a", 0.1462, 0.343, 0.8198], ["S", "1a", 0.1608, 0.85, 0.0857], ["S", "1a", 0.1893, 0.856, 0.7645], ["S", "1a", 0.1908, 0.1034, 0.2695], ["S", "1a", 0.2371, 0.1087, 0.9617], ["S", "1a", 0.2425, 0.2475, 0.5417], ["S", "1a", 0.2685, 0.6211, 0.9034], ["S", "1a", 0.2922, 0.4017, 0.1088], ["S", "1a", 0.3257, 0.8906, 0.3434], ["S", "1a", 0.3266, 0.5862, 0.3864], ["S", "1a", 0.3859, 0.0155, 0.6196], ["S", "1a", 0.4166, 0.7078, 0.6775], ["S", "1a", 0.4559, 0.8989, 0.9485], ["S", "1a", 0.4553, 0.3226, 0.8339], ["S", "1a", 0.4622, 0.1613, 0.3938], ["S", "1a", 0.4729, 0.6762, 0.1582], ["S", "1a", 0.5259, 0.1972, 0.0855], ["S", "1a", 0.5401, 0.4566, 0.608], ["S", "1a", 0.556, 0.4433, 0.3027], ["S", "1a", 0.6, 0.59, 0.8854], ["S", "1a", 0.6108, 0.9646, 0.2301], ["S", "1a", 0.6222, 0.7341, 0.4459], ["S", "1a", 0.6652, 0.9299, 0.7092], ["S", "1a", 0.6734, 0.2312, 0.6936], ["S", "1a", 0.733, 0.3788, 0.9629], ["S", "1a", 0.7484, 0.0477, 0.9941], ["S", "1a", 0.7638, 0.624, 0.1426], ["S", "1a", 0.7932, 0.2327, 0.2745], ["S", "1a", 0.8109, 0.5091, 0.7535], ["S", "1a", 0.8088, 0.011, 0.4791], ["S", "1a", 0.8422, 0.5265, 0.4177], ["S", "1a", 0.8482, 0.768, 0.916], ["S", "1a", 0.8972, 0.781, 0.6241], ["S", "1a", 0.9278, 0.3048, 0.5686], ["S", "1a", 0.9348, 0.9367, 0.2211], ["S", "1a", 0.9611, 0.0691, 0.7696], ["S", "1a", 0.9914, 0.5457, 1.0024]], "relaxed_in": "r²SCAN+rVV10", "starting_structure": "a calculated one from the Materials Project"}, "values": {"sites": {"Sr1": {"Vzz_1e21_V_per_m2": 4.04, "asymmetry": 0.92, "isotope": "87Sr", "quadrupole_coupling_size_MHz": 29.8, "highest_NQR_line_MHz": 4.61}, "Sr2": {"Vzz_1e21_V_per_m2": -3.97, "asymmetry": 0.97, "isotope": "87Sr", "quadrupole_coupling_size_MHz": 29.3, "highest_NQR_line_MHz": 4.48}, "Sr3": {"Vzz_1e21_V_per_m2": -5.44, "asymmetry": 0.76, "isotope": "87Sr", "quadrupole_coupling_size_MHz": 40.1, "highest_NQR_line_MHz": 6.37}, "Sr4": {"Vzz_1e21_V_per_m2": 4.05, "asymmetry": 0.93, "isotope": "87Sr", "quadrupole_coupling_size_MHz": 29.9, "highest_NQR_line_MHz": 4.61}, "Sr5": {"Vzz_1e21_V_per_m2": -4.11, "asymmetry": 0.77, "isotope": "87Sr", "quadrupole_coupling_size_MHz": 30.3, "highest_NQR_line_MHz": 4.81}, "Sr6": {"Vzz_1e21_V_per_m2": 4.07, "asymmetry": 0.15, "isotope": "87Sr", "quadrupole_coupling_size_MHz": 30.0, "highest_NQR_line_MHz": 4.99}, "Sr7": {"Vzz_1e21_V_per_m2": 5.43, "asymmetry": 0.94, "isotope": "87Sr", "quadrupole_coupling_size_MHz": 40.0, "highest_NQR_line_MHz": 6.17}, "Sr8": {"Vzz_1e21_V_per_m2": 3.51, "asymmetry": 0.99, "isotope": "87Sr", "quadrupole_coupling_size_MHz": 25.9, "highest_NQR_line_MHz": 3.95}, "Sr9": {"Vzz_1e21_V_per_m2": -4.32, "asymmetry": 0.64, "isotope": "87Sr", "quadrupole_coupling_size_MHz": 31.9, "highest_NQR_line_MHz": 5.13}, "Sr10": {"Vzz_1e21_V_per_m2": 3.68, "asymmetry": 0.58, "isotope": "87Sr", "quadrupole_coupling_size_MHz": 27.2, "highest_NQR_line_MHz": 4.4}, "Sr11": {"Vzz_1e21_V_per_m2": 5.64, "asymmetry": 0.85, "isotope": "87Sr", "quadrupole_coupling_size_MHz": 41.6, "highest_NQR_line_MHz": 6.5}, "Sr12": {"Vzz_1e21_V_per_m2": -5.76, "asymmetry": 0.59, "isotope": "87Sr", "quadrupole_coupling_size_MHz": 42.5, "highest_NQR_line_MHz": 6.88}, "Sr13": {"Vzz_1e21_V_per_m2": -4.19, "asymmetry": 0.79, "isotope": "87Sr", "quadrupole_coupling_size_MHz": 30.9, "highest_NQR_line_MHz": 4.88}, "Sr14": {"Vzz_1e21_V_per_m2": 4.1, "asymmetry": 0.43, "isotope": "87Sr", "quadrupole_coupling_size_MHz": 30.3, "highest_NQR_line_MHz": 4.97}, "Sr15": {"Vzz_1e21_V_per_m2": 4.34, "asymmetry": 0.84, "isotope": "87Sr", "quadrupole_coupling_size_MHz": 32.0, "highest_NQR_line_MHz": 5.02}, "Sr16": {"Vzz_1e21_V_per_m2": -5.47, "asymmetry": 0.73, "isotope": "87Sr", "quadrupole_coupling_size_MHz": 40.4, "highest_NQR_line_MHz": 6.43}, "Sr17": {"Vzz_1e21_V_per_m2": -4.7, "asymmetry": 0.57, "isotope": "87Sr", "quadrupole_coupling_size_MHz": 34.7, "highest_NQR_line_MHz": 5.63}, "Ta1": {"Vzz_1e21_V_per_m2": 7.86, "asymmetry": 0.61, "isotope": "181Ta", "quadrupole_coupling_size_MHz": 602, "highest_NQR_line_MHz": 124}, "Ta2": {"Vzz_1e21_V_per_m2": 8.05, "asymmetry": 0.86, "isotope": "181Ta", "quadrupole_coupling_size_MHz": 617, "highest_NQR_line_MHz": 122}, "Ta3": {"Vzz_1e21_V_per_m2": 11.1, "asymmetry": 0.87, "isotope": "181Ta", "quadrupole_coupling_size_MHz": 852, "highest_NQR_line_MHz": 168}, "Ta4": {"Vzz_1e21_V_per_m2": -7.07, "asymmetry": 0.46, "isotope": "181Ta", "quadrupole_coupling_size_MHz": 542, "highest_NQR_line_MHz": 114}, "Ta5": {"Vzz_1e21_V_per_m2": -7.0, "asymmetry": 0.36, "isotope": "181Ta", "quadrupole_coupling_size_MHz": 537, "highest_NQR_line_MHz": 113}, "Ta6": {"Vzz_1e21_V_per_m2": 9.87, "asymmetry": 0.39, "isotope": "181Ta", "quadrupole_coupling_size_MHz": 757, "highest_NQR_line_MHz": 160}, "Ta7": {"Vzz_1e21_V_per_m2": -7.59, "asymmetry": 0.36, "isotope": "181Ta", "quadrupole_coupling_size_MHz": 582, "highest_NQR_line_MHz": 123}, "Ta8": {"Vzz_1e21_V_per_m2": 7.53, "asymmetry": 0.14, "isotope": "181Ta", "quadrupole_coupling_size_MHz": 577, "highest_NQR_line_MHz": 123}, "Ta9": {"Vzz_1e21_V_per_m2": -10.1, "asymmetry": 0.36, "isotope": "181Ta", "quadrupole_coupling_size_MHz": 777, "highest_NQR_line_MHz": 164}, "Ta10": {"Vzz_1e21_V_per_m2": -7.85, "asymmetry": 0.27, "isotope": "181Ta", "quadrupole_coupling_size_MHz": 602, "highest_NQR_line_MHz": 128}, "S1": {"Vzz_1e21_V_per_m2": 0.88, "asymmetry": 0.88, "Vzz_axis": "at 31° to its shortest bond (to Ta)", "isotope": "33S", "quadrupole_coupling_size_MHz": 1.48, "highest_NQR_line_MHz": 0.833}, "S2": {"Vzz_1e21_V_per_m2": 1.6, "asymmetry": 0.97, "Vzz_axis": "at 33° to its shortest bond (to Ta)", "isotope": "33S", "quadrupole_coupling_size_MHz": 2.68, "highest_NQR_line_MHz": 1.53}, "S3": {"Vzz_1e21_V_per_m2": -1.03, "asymmetry": 0.69, "Vzz_axis": "at 73° to its shortest bond (to Ta)", "isotope": "33S", "quadrupole_coupling_size_MHz": 1.73, "highest_NQR_line_MHz": 0.933}, "S4": {"Vzz_1e21_V_per_m2": -4.77, "asymmetry": 0.26, "Vzz_axis": "at 89° to its shortest bond (to Ta)", "isotope": "33S", "quadrupole_coupling_size_MHz": 8.01, "highest_NQR_line_MHz": 4.05}, "S5": {"Vzz_1e21_V_per_m2": 0.62, "asymmetry": 0.52, "Vzz_axis": "at 54° to its shortest bond (to Ta)", "isotope": "33S", "quadrupole_coupling_size_MHz": 1.04, "highest_NQR_line_MHz": 0.544}, "S6": {"Vzz_1e21_V_per_m2": -1.67, "asymmetry": 0.26, "Vzz_axis": "at 63° to its shortest bond (to Ta)", "isotope": "33S", "quadrupole_coupling_size_MHz": 2.81, "highest_NQR_line_MHz": 1.42}, "S7": {"Vzz_1e21_V_per_m2": -2.07, "asymmetry": 0.65, "Vzz_axis": "at 52° to its shortest bond (to Ta)", "isotope": "33S", "quadrupole_coupling_size_MHz": 3.48, "highest_NQR_line_MHz": 1.86}, "S8": {"Vzz_1e21_V_per_m2": -1.25, "asymmetry": 0.94, "Vzz_axis": "towards a neighbouring Ta", "isotope": "33S", "quadrupole_coupling_size_MHz": 2.1, "highest_NQR_line_MHz": 1.2}, "S9": {"Vzz_1e21_V_per_m2": -5.45, "asymmetry": 0.24, "Vzz_axis": "at 89° to its shortest bond (to Ta)", "isotope": "33S", "quadrupole_coupling_size_MHz": 9.15, "highest_NQR_line_MHz": 4.62}, "S10": {"Vzz_1e21_V_per_m2": 2.11, "asymmetry": 0.65, "Vzz_axis": "at 89° to its shortest bond (to Ta)", "isotope": "33S", "quadrupole_coupling_size_MHz": 3.54, "highest_NQR_line_MHz": 1.89}, "S11": {"Vzz_1e21_V_per_m2": -1.77, "asymmetry": 0.54, "Vzz_axis": "at 32° to its shortest bond (to Ta)", "isotope": "33S", "quadrupole_coupling_size_MHz": 2.96, "highest_NQR_line_MHz": 1.55}, "S12": {"Vzz_1e21_V_per_m2": -0.47, "asymmetry": 0.16, "Vzz_axis": "at 18° to its shortest bond (to Ta)", "isotope": "33S", "quadrupole_coupling_size_MHz": 0.787, "highest_NQR_line_MHz": 0.395}, "S13": {"Vzz_1e21_V_per_m2": -0.8, "asymmetry": 0.75, "Vzz_axis": "at 74° to its shortest bond (to Ta)", "isotope": "33S", "quadrupole_coupling_size_MHz": 1.34, "highest_NQR_line_MHz": 0.729}, "S14": {"Vzz_1e21_V_per_m2": -5.26, "asymmetry": 0.3, "Vzz_axis": "at 87° to its shortest bond (to Ta)", "isotope": "33S", "quadrupole_coupling_size_MHz": 8.82, "highest_NQR_line_MHz": 4.48}, "S15": {"Vzz_1e21_V_per_m2": 0.8, "asymmetry": 0.62, "Vzz_axis": "at 85° to its shortest bond (to Ta)", "isotope": "33S", "quadrupole_coupling_size_MHz": 1.35, "highest_NQR_line_MHz": 0.715}, "S16": {"Vzz_1e21_V_per_m2": -1.87, "asymmetry": 0.66, "Vzz_axis": "at 50° to its shortest bond (to Ta)", "isotope": "33S", "quadrupole_coupling_size_MHz": 3.14, "highest_NQR_line_MHz": 1.68}, "S17": {"Vzz_1e21_V_per_m2": -0.85, "asymmetry": 0.34, "Vzz_axis": "at 61° to its shortest bond (to Ta)", "isotope": "33S", "quadrupole_coupling_size_MHz": 1.43, "highest_NQR_line_MHz": 0.729}, "S18": {"Vzz_1e21_V_per_m2": -0.68, "asymmetry": 0.19, "Vzz_axis": "at 78° to its shortest bond (to Ta)", "isotope": "33S", "quadrupole_coupling_size_MHz": 1.14, "highest_NQR_line_MHz": 0.574}, "S19": {"Vzz_1e21_V_per_m2": -1.48, "asymmetry": 0.41, "Vzz_axis": "at 49° to its shortest bond (to Ta)", "isotope": "33S", "quadrupole_coupling_size_MHz": 2.48, "highest_NQR_line_MHz": 1.28}, "S20": {"Vzz_1e21_V_per_m2": 4.48, "asymmetry": 0.29, "Vzz_axis": "at 18° to its shortest bond (to Ta)", "isotope": "33S", "quadrupole_coupling_size_MHz": 7.52, "highest_NQR_line_MHz": 3.81}, "S21": {"Vzz_1e21_V_per_m2": -0.75, "asymmetry": 0.15, "Vzz_axis": "at 59° to its shortest bond (to Ta)", "isotope": "33S", "quadrupole_coupling_size_MHz": 1.25, "highest_NQR_line_MHz": 0.628}, "S22": {"Vzz_1e21_V_per_m2": -0.42, "asymmetry": 0.9, "Vzz_axis": "at 38° to its shortest bond (to Ta)", "isotope": "33S", "quadrupole_coupling_size_MHz": 0.712, "highest_NQR_line_MHz": 0.401}, "S23": {"Vzz_1e21_V_per_m2": -1.69, "asymmetry": 0.63, "Vzz_axis": "at 52° to its shortest bond (to Ta)", "isotope": "33S", "quadrupole_coupling_size_MHz": 2.84, "highest_NQR_line_MHz": 1.51}, "S24": {"Vzz_1e21_V_per_m2": -0.73, "asymmetry": 0.9, "Vzz_axis": "at 75° to its shortest bond (to Ta)", "isotope": "33S", "quadrupole_coupling_size_MHz": 1.23, "highest_NQR_line_MHz": 0.692}, "S25": {"Vzz_1e21_V_per_m2": -5.22, "asymmetry": 0.35, "Vzz_axis": "at 89° to its shortest bond (to Ta)", "isotope": "33S", "quadrupole_coupling_size_MHz": 8.75, "highest_NQR_line_MHz": 4.46}, "S26": {"Vzz_1e21_V_per_m2": -1.03, "asymmetry": 0.94, "Vzz_axis": "at 74° to its shortest bond (to Ta)", "isotope": "33S", "quadrupole_coupling_size_MHz": 1.72, "highest_NQR_line_MHz": 0.979}, "S27": {"Vzz_1e21_V_per_m2": 0.45, "asymmetry": 0.59, "Vzz_axis": "along a", "isotope": "33S", "quadrupole_coupling_size_MHz": 0.749, "highest_NQR_line_MHz": 0.396}, "S28": {"Vzz_1e21_V_per_m2": -1.1, "asymmetry": 0.84, "Vzz_axis": "at 87° to its shortest bond (to Ta)", "isotope": "33S", "quadrupole_coupling_size_MHz": 1.84, "highest_NQR_line_MHz": 1.02}, "S29": {"Vzz_1e21_V_per_m2": -1.76, "asymmetry": 0.39, "Vzz_axis": "at 51° to its shortest bond (to Ta)", "isotope": "33S", "quadrupole_coupling_size_MHz": 2.95, "highest_NQR_line_MHz": 1.51}, "S30": {"Vzz_1e21_V_per_m2": -5.18, "asymmetry": 0.32, "Vzz_axis": "at 88° to its shortest bond (to Ta)", "isotope": "33S", "quadrupole_coupling_size_MHz": 8.68, "highest_NQR_line_MHz": 4.42}, "S31": {"Vzz_1e21_V_per_m2": 0.99, "asymmetry": 0.76, "Vzz_axis": "at 84° to its shortest bond (to Ta)", "isotope": "33S", "quadrupole_coupling_size_MHz": 1.66, "highest_NQR_line_MHz": 0.903}, "S32": {"Vzz_1e21_V_per_m2": -2.19, "asymmetry": 0.73, "Vzz_axis": "at 60° to its shortest bond (to Ta)", "isotope": "33S", "quadrupole_coupling_size_MHz": 3.67, "highest_NQR_line_MHz": 1.99}, "S33": {"Vzz_1e21_V_per_m2": 0.66, "asymmetry": 0.56, "Vzz_axis": "at 52° to its shortest bond (to Ta)", "isotope": "33S", "quadrupole_coupling_size_MHz": 1.11, "highest_NQR_line_MHz": 0.583}, "S34": {"Vzz_1e21_V_per_m2": -5.02, "asymmetry": 0.3, "Vzz_axis": "at 90° to its shortest bond (to Ta)", "isotope": "33S", "quadrupole_coupling_size_MHz": 8.42, "highest_NQR_line_MHz": 4.27}, "S35": {"Vzz_1e21_V_per_m2": -1.1, "asymmetry": 0.89, "Vzz_axis": "at 66° to its shortest bond (to Ta)", "isotope": "33S", "quadrupole_coupling_size_MHz": 1.84, "highest_NQR_line_MHz": 1.04}, "S36": {"Vzz_1e21_V_per_m2": 0.93, "asymmetry": 0.41, "Vzz_axis": "at 85° to its shortest bond (to Ta)", "isotope": "33S", "quadrupole_coupling_size_MHz": 1.56, "highest_NQR_line_MHz": 0.802}, "S37": {"Vzz_1e21_V_per_m2": -2.09, "asymmetry": 0.56, "Vzz_axis": "at 57° to its shortest bond (to Ta)", "isotope": "33S", "quadrupole_coupling_size_MHz": 3.5, "highest_NQR_line_MHz": 1.84}, "S38": {"Vzz_1e21_V_per_m2": -0.99, "asymmetry": 0.47, "Vzz_axis": "at 87° to its shortest bond (to Ta)", "isotope": "33S", "quadrupole_coupling_size_MHz": 1.66, "highest_NQR_line_MHz": 0.861}, "S39": {"Vzz_1e21_V_per_m2": -0.51, "asymmetry": 1.0, "isotope": "33S", "quadrupole_coupling_size_MHz": 0.854, "highest_NQR_line_MHz": 0.493}, "S40": {"Vzz_1e21_V_per_m2": -1.77, "asymmetry": 0.67, "Vzz_axis": "at 54° to its shortest bond (to Ta)", "isotope": "33S", "quadrupole_coupling_size_MHz": 2.97, "highest_NQR_line_MHz": 1.59}, "S41": {"Vzz_1e21_V_per_m2": -1.47, "asymmetry": 0.47, "Vzz_axis": "towards a neighbouring Ta", "isotope": "33S", "quadrupole_coupling_size_MHz": 2.47, "highest_NQR_line_MHz": 1.28}, "S42": {"Vzz_1e21_V_per_m2": -2.14, "asymmetry": 0.31, "Vzz_axis": "at 49° to its shortest bond (to Ta)", "isotope": "33S", "quadrupole_coupling_size_MHz": 3.58, "highest_NQR_line_MHz": 1.82}}}, "ground_state": {"method": "r²SCAN+rVV10", "program": "dft", "energy_above_hull_meV_per_atom": 0, "magnetic_order": "none"}, "notes_on_the_results": {"notes": ["By Löwdin's projections, S14's p orbital along the axis of Vzz holds 1.66 electrons, and the two across it 1.56 each on average; S25's p orbital along the axis of Vzz holds 1.65 electrons, and the two across it 1.55 each on average; S9's p orbital along the axis of Vzz holds 1.65 electrons, and the two across it 1.55 each on average. These counts move charge from anions to cations, so they compare only between sites with like neighbours, and to about 0.03 electron. In our tests an imbalance of under 0.2 electron followed the gradient poorly.", "Where the asymmetry is near 1, Vzz's sign and axis say little.", "The remaining notes are on the crystal's structure and ground state.", "Learned potentials relaxed some other structures of this formula and put them higher, and DFT didn't calculate them, so one may still be lower."]}, "run_times": {"this_property": ["r²SCAN+rVV10 single point with electric field gradients (69 atoms, 3×3×3 k-mesh): 1.7 min on 16 vCPUs (AMD EPYC).", "r²SCAN+rVV10 single point (69 atoms, 3×3×3 k-mesh): 2.5 min on 16 vCPUs (AMD EPYC).", "Together these used 67 vCPU-minutes."]}}